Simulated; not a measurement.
{"formula": "K3Tl2RhO6", "space_group": "C2/m", "property": "Bader charges", "method": {"name": "r²SCAN, with Bader's analysis of the density", "program": "our DFT code", "known_error": "In our tests on over 100 crystals, our DFT code's and VASP's mean charges of an element differed by 0.01 e in the median, and by about 0.3 e at most, in perchlorates, where our DFT code's match a calculation with all the electrons."}, "notes": ["A Bader charge is not an oxidation state: in a salt it's usually smaller, and in an alloy it also counts how the atoms share the space.", "Our own script averages the atoms' charges, and gives any maximum of the density on a bond between two like atoms of a non-metal or metalloid to those atoms.", "The values leave out spin–orbit coupling."], "caution": "The crystal's structure or ground state is in some doubt; see the notes after the results.", "values": {"mean_charges_e": {"K": 0.82, "Tl": 1.38, "Rh": 1.41, "O": -1.11}, "mean_basin_volumes_Å3": {"K": 17.5, "Tl": 17.2, "Rh": 12.1, "O": 13.0}}, "structure": {"cell": {"a": 5.867, "b": 10.154, "c": 6.261, "beta": 108.29}, "sites": [["K", "2a", 0, 0, 0], ["K", "4g", 0, 0.3323, 0], ["Tl", "4h", 0, 0.1666, 0.5], ["Rh", "2d", 0, 0.5, 0.5], ["O", "4i", 0.2648, 0, 0.6852], ["O", "8j", 0.2106, 0.3512, 0.6852]], "relaxed_in": "r²SCAN", "starting_structure": "a calculated one from the Alexandria database"}, "ground_state": {"method": "r²SCAN", "program": "our DFT code", "energy_above_hull_meV_per_atom": 0, "magnetic_order": "none"}, "notes_on_the_results": {"notes": ["The remaining notes are on the crystal's structure and ground state.", "In our tests on compounds of Rh, Ir, Pd, Pt or Au with oxygen or a halogen, so narrow a gap in r²SCAN was typically 45 to 65% narrower than HSE06's, which may itself be too wide."]}, "run_times": {"this_property": ["Our DFT code, r²SCAN single point with Bader charges (12 atoms, 240 k-points): 45 s on 4 vCPUs (Intel Xeon)."]}}